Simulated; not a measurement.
{"formula": "CuGePS", "space_group": "R3m", "property": "effective masses", "method": {"name": "HSE06 with spin–orbit coupling and without phonons, as the bare bands' conductivity masses, averaged over each edge's carriers at 300 K", "program": "dft"}, "notes": ["Coordinates of k are in the reciprocal axes of the conventional cell.", "The remaining notes are on the crystal's structure and ground state.", "r²SCAN puts Cu's and Ag's filled d levels too high, so such a compound's gap is typically 0.6 to 1.1 eV too narrow, and can close."], "caution": "Some of these results are doubtful; see the notes after them.", "values": {"electron_mass_mₑ": 0.27, "electron_mass_in_the_lightest_direction_mₑ": 0.23, "electron_mass_in_the_heaviest_direction_mₑ": 0.42, "electron_density_of_states_mass_mₑ": 0.8, "effective_density_of_conduction_states_at_300_K_per_cm3": 1.8e+19, "hole_mass_mₑ": 0.51, "hole_mass_in_the_lightest_direction_mₑ": 0.4, "hole_mass_in_the_heaviest_direction_mₑ": 1.1, "hole_density_of_states_mass_mₑ": 0.96, "effective_density_of_valence_states_at_300_K_per_cm3": 2.4e+19}, "structure": {"cell": {"a": 3.747, "c": 18.462}, "sites": [["Cu", "3a", 0, 0, 0], ["Ge", "3a", 0, 0, 0.4928], ["P", "3a", 0, 0, 0.8798], ["S", "3a", 0, 0, 0.3731]], "relaxed_in": "r²SCAN", "starting_structure": "a calculated one, made by putting other elements into a structure from the Materials Project or the Crystallography Open Database and relaxing it with the learned potential PET-OMat"}, "ground_state": {"method": "r²SCAN", "program": "dft", "energy_above_hull_meV_per_atom": 0, "magnetic_order": "none"}, "notes_on_the_results": {"notes": ["Electrons at 300 K, from the DFT code's levels in HSE06, with spin–orbit coupling. The sums are on a k-mesh of 98,304 points, which is filled where there are carriers. HSE06's levels were found at 335 distinct points, and give a gap of 0.64 eV. The electrons lie in three valleys at the zone-boundary point k = (0, 0.5, 1). Another minimum is 0.06 eV further from the gap, in one valley at Γ.", "Over all their valleys, the conductivity mass is 0.23 mₑ in the ab plane and 0.42 along c, with a harmonic mean of 0.27. The density-of-states mass is 0.80 mₑ, and so the complexity factor is 5.1, which is that mass over the conductivity mass's harmonic mean in all three directions, both unrounded, to the power 3/2. Among the calculated states within 0.1 eV of the edge and the valleys within 0.2 eV, the next band lies at least 0.96 eV higher at the same wavevector.", "HSE06 can misplace one valley against another by 0.1 eV. The assured values, the least that are left with any one moved that far, though none beyond 0.2 eV is moved towards the edge, are 0.34 mₑ for the density-of-states mass and 1.9 for the complexity factor. With such a move either way, of the farther valleys too, or with none, the conductivity mass is estimated at 0.18 to 0.23 mₑ in whichever direction is then lightest, and 0.37 to 0.42 in the heaviest.", "Holes at 300 K, from the DFT code's levels in HSE06, with spin–orbit coupling. The sums are on a k-mesh of 41,472 points, which is filled where there are carriers. HSE06's levels were found at 195 distinct points, and give a gap of 0.64 eV. The holes lie in one valley at Γ.", "Over all their valleys, the conductivity mass is 0.40 mₑ in the ab plane and 1.11 along c, with a harmonic mean of 0.51. The density-of-states mass is 0.96 mₑ, and so the complexity factor is 2.6, which is that mass over the conductivity mass's harmonic mean in all three directions, both unrounded, to the power 3/2. Somewhere among the calculated states within 0.1 eV of the edge, the band meets the next."], "on_the_method": {"known_error": "We have no test on so narrow a gap, and in our tests on 15 crystals without moments and with gaps over 1 eV, HSE06's electron masses were typically 10% from the measured ones, while holes' are less sure."}}, "run_times": {"this_property": ["HSE06 single point with band energies, 2 runs (4 atoms, 196 k-points): 20 s (bands at 1 k-point) and 68 s (bands at 3 k-points) on 16 vCPUs.", "HSE06 single point (4 atoms, 196 k-points): 15 s on 16 vCPUs (Intel Xeon).", "r²SCAN single point with band energies, 2 runs (4 atoms, 108 k-points, bands at 76 k-points): 6 to 8 s each on 4 vCPUs.", "HSE06+SOC single point with band energies, 23 runs (4 atoms, 108 k-points): from 40 s (bands at 3 k-points) to 15 min (bands at 45 k-points) on 16 vCPUs, summing to 2.1 h.", "Together these used 33 vCPU-hours."]}}